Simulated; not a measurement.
{"material": "R-3m Sb(0001) on P4/mmm PdHg(110)", "family": "joints between two conductors", "design": {"substrate": "PdHg", "film": "Sb", "fit": 1}, "method": "One abrupt interface between two stoichiometric slabs in vacuum, at 0 K, with the film strained to the substrate. Indices are on the axes of each space group's standard setting. Each crystal was relaxed beforehand in r²SCAN+rVV10 in VASP. The learned potential PET-MAD ranked its faces and endings, and with D3 chose the arrangement, and but for magnetic metals and some other magnets set the film's thinning and inner displacements and each slab's far face, which DFT holds as they are. r²SCAN+rVV10 in our DFT code (PAW, 480 eV, dipole correction) relaxed up to 6 Å on each side of the interface, and the same atoms of each slab alone, for up to three pairs of endings. The values are those of the pair with the highest work of separation less the cost of its two cuts, which is the potential's less what the bare slabs gain in DFT.", "check_against_measurements": {"summary": "The works were compared with published values for 30 pairs. The 6 pairs of solid elements, whose values rest on estimated surface energies, were 0.27 J/m² off (root mean square), but the 24 of a metal on a carbide, nitride or boride, mostly measured as liquid drops and then raised by 28% (the median by which the solid metals' calculated surface energies exceed their liquids' measured surface tensions), were 1.3 J/m² too high on average, and their differences hardly beat predicting none (1.15 against 1.26 J/m²). The work functions of 41 faces, nearly all of elements, were 0.31 eV off, and 0.11 eV too low on average. Works between other compounds, and the distance, are unchecked. About a fifth of the library was added after this comparison: most of its magnets, ordered alloys and semimetals, every crystal of over 24 atoms, and those with Pr, Nd or a noble gas.", "properties": {"work of separation": {"bar": "missed, with an error in a change of 1.18 J/m², against a bar of 0.45 and 1.44 for predicting no change", "least_change_taken_as_resolved": "1.45 J/m²"}, "contact potential": {"bar": "missed, with an error in a change of 0.41 eV, against a bar of 0.30 and 0.82 for predicting no change", "least_change_taken_as_resolved": "0.45 eV"}}}, "warnings": ["Nothing tests how far the two crystals would react in time, or whether this interface could be grown. Other faces, endings or oxygen contents can give very different values."], "caution": "Some of these results are doubtful; see the notes after them.", "substrate": {"formula": "PdHg", "space_group": "P4/mmm", "lattice_lengths_A": [3.03, 3.03, 3.791], "face": "(110)", "cells_in_the_ending": 1, "outer_planes_before_relaxing": "PdHg, PdHg at 2.1 Å", "on_the_relaxed_bare_face": "each element's outermost atom lies at a depth of 0.0 Å for Hg and 0.4 Å for Pd", "bare_work_function_eV": 4.48}, "film": {"formula": "Sb", "space_group": "R-3m", "lattice_lengths_A": [4.33, 4.33, 11.337], "face": "(0001)", "cells_in_the_ending": 1, "outer_planes_before_relaxing": "Sb, Sb at 1.5 Å", "note": "The lattice lengths are the unstrained crystal's, and the bare levels the strained film's.", "bare_work_function_eV": 4.27}, "fit": "2 cells of Sb(0001) on 2 of PdHg(110), with [1-210] along [1-10], in 32.5 Å² and 40 atoms; the film is strained by +1.1% and −1.0% in the plane and −0.1% along its normal", "values": {"work_of_separation_J_per_m2": 1.13, "shortest_distance_across_A": 2.67, "contact_potential_eV": -0.21}, "standard_errors": {}, "definitions": {"work_of_separation_J_per_m2": "The energy to part the interface into two relaxed slabs, with the film still strained.", "shortest_distance_across_A": "The shortest distance between an atom of the substrate and one of the film.", "contact_potential_eV": "The film's work function less the substrate's, on the bare faces that join."}, "search": ["the learned potential PET-MAD, with D3's dispersion, relaxed 32 placings, and has a work of separation of 1.18 J/m² for this one", "PdHg ends, before relaxing and in one cell of its face, in PdHg, PdHg at 2.1 Å", "Sb ends, before relaxing and in one cell of its face, in Sb, Sb at 1.5 Å", "PdHg's (110) is (100) on the fcc-like axes that are often used for it"], "other_endings": [], "bonding": "shortest distance across 2.67 Å (Sb–Pd, the film's atom first); contacts within 1.17 times their covalent radii and 0.7 Å of both atoms' shortest: Sb–Pd 6.2 per nm² at 2.67 Å", "structure": {"cell_A": [[0.0, 4.285, 0.0], [-7.581, 0.0, 0.0], [0.0, 0.0, 40.32]], "symbols": "Pd Hg Pd Hg Pd Hg Pd Hg Pd Hg Pd Hg Pd Hg Pd Hg Pd Hg Pd Hg Pd Hg Pd Hg Sb Sb Sb Sb Sb Sb Sb Sb Sb Sb Sb Sb Sb Sb Sb Sb", "substrate_atoms": 24, "positions_from_the_learned_potential_A": [[-3.8, 2.14, 7.46], [-1.9, 4.28, 7.1], [-3.8, 0.0, 9.43], [-1.9, 2.14, 9.45], [-3.79, 2.14, 11.57], [-1.9, 4.28, 11.56], [-3.79, 4.28, 13.7], [-1.9, 2.14, 13.7], [-3.79, 2.12, 15.83], [-1.89, 0.0, 15.82], [-3.78, 4.27, 17.9], [-1.9, 2.14, 18.07], [-0.01, 2.14, 7.46], [-5.69, 4.28, 7.1], [-0.0, 0.0, 9.43], [-5.69, 2.14, 9.45], [-0.0, 2.14, 11.57], [-5.69, 4.28, 11.56], [-7.58, 0.01, 13.7], [-5.69, 2.14, 13.7], [-7.58, 2.17, 15.83], [-5.68, 0.0, 15.82], [-7.58, 0.03, 17.91], [-5.69, 2.15, 18.07], [-5.22, 1.11, 33.22], [-3.94, 3.25, 31.72], [-2.65, 1.11, 29.39], [-1.37, 3.25, 27.9], [-3.9, 3.25, 25.64], [-2.62, 1.08, 24.13], [-5.11, 1.18, 21.97], [-3.83, 3.38, 20.41], [-1.43, 3.25, 33.22], [-0.15, 1.11, 31.72], [-6.44, 3.25, 29.39], [-5.16, 1.11, 27.9], [-0.11, 1.11, 25.64], [-6.41, 3.28, 24.13], [-1.32, 3.18, 21.97], [-0.04, 0.97, 20.41]], "relaxed_positions_A": [[-3.8, 2.14, 7.46], [-1.9, 4.28, 7.1], [-3.8, 0.0, 9.43], [-1.9, 2.14, 9.45], [-3.79, 2.14, 11.57], [-1.9, 4.28, 11.56], [-3.79, 4.28, 13.71], [-1.9, 2.14, 13.7], [-3.79, 2.11, 15.81], [-1.89, -0.0, 15.85], [-3.77, 4.26, 17.92], [-1.9, 2.13, 18.06], [-0.01, 2.14, 7.46], [-5.69, 4.28, 7.1], [-0.0, 0.0, 9.43], [-5.69, 2.14, 9.45], [-0.0, 2.14, 11.57], [-5.69, 4.28, 11.56], [-7.58, 0.01, 13.71], [-5.69, 2.14, 13.7], [-7.58, 2.18, 15.81], [-5.68, 0.01, 15.85], [-7.56, 0.04, 17.92], [-5.69, 2.16, 18.06], [-5.23, 1.1, 33.32], [-3.95, 3.24, 31.82], [-2.66, 1.1, 29.5], [-1.38, 3.24, 28.01], [-3.91, 3.24, 25.75], [-2.63, 1.08, 24.21], [-5.12, 1.17, 21.99], [-3.84, 3.37, 20.43], [-1.44, 3.24, 33.32], [-0.16, 1.1, 31.82], [-6.45, 3.24, 29.5], [-5.17, 1.1, 28.01], [-0.11, 1.1, 25.75], [-6.42, 3.26, 24.21], [-1.33, 3.17, 21.99], [-0.05, 0.97, 20.42]], "largest_force_eV_per_A": 0.008}, "notes_on_the_results": {"warnings": ["Sb has few states at its Fermi level, which its faces, strain or doping can therefore move, and it's calculated without spin–orbit coupling."]}, "run_times": ["structure search with the learned potential PET-MAD and D3 (40 atoms): 64 s on 16 vCPUs (AMD EPYC).", "r²SCAN+rVV10 relaxation of a slab in our DFT code, 3 runs (16 to 40 atoms): 21 to 102 s each on 16 vCPUs (AMD EPYC).", "r²SCAN+rVV10 single point of a slab in our DFT code, 3 runs (16 to 40 atoms): 47 to 216 s each on 16 vCPUs (AMD EPYC, Intel Xeon)."]}